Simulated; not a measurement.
{"formula": "Ba2BiSbO6", "space_group": "Fm-3m", "property": "elastic stiffness", "method": {"name": "r²SCAN, from the stresses under strains of about 1% with the atoms relaxed, at 0 K", "program": "dft", "known_error": "In our tests of r²SCAN on semiconductors and insulators without moments, the bulk modulus was typically 6% from the measured one (167 crystals), and the shear modulus 4%, mostly too high (57)."}, "notes": ["The constants are the independent ones, in Voigt's notation.", "The first three moduli are a polycrystal's, as Hill's means of Reuss's and Voigt's bounds, and they give the sound speeds and the Debye temperature. The hydrostatic bulk modulus is a single crystal's, in the limit of zero pressure. The minimum conductivity is Cahill's estimate of what vibrations alone would carry in the same solid fully disordered, at high temperature, and isn't the crystal's.", "An elastically stable crystal can still have unstable vibrations.", "The values leave out spin–orbit coupling.", "The remaining notes are on the crystal's structure and ground state.", "A measured crystal that otherwise matches it is reported with a distortion to a lower symmetry, which the calculated one lacks.", "A real form can lie above another if it is made at high pressure or temperature. DFT can also misrank two forms, as r²SCAN puts rutile above anatase, and hcp Co above bcc.", "With spin–orbit coupling a gap in r²SCAN is usually too narrow, so it needn't be nearer the real one than the gap without."], "caution": "The crystal's structure or ground state is in some doubt; see the notes after the results.", "values": {"bulk_modulus_GPa": 134, "shear_modulus_GPa": 65.4, "young_modulus_GPa": 169, "poisson_ratio": 0.29, "elastically_stable": true, "elastic_constants_GPa": {"C11": 260, "C12": 71.7, "C44": 51.1}, "density_g_per_cm3": 7.38, "hydrostatic_bulk_modulus_GPa": 134, "bulk_modulus_bounds_GPa": [134, 134], "shear_modulus_bounds_GPa": [62.4, 68.3], "universal_anisotropy_index": 0.47, "bulk_over_shear_modulus": 2.06, "young_moduli_along_x_y_z_GPa": [229, 229, 229], "linear_compressibilities_along_x_y_z_per_TPa": [2.48, 2.48, 2.48], "longitudinal_sound_speed_km_per_s": 5.48, "transverse_sound_speed_km_per_s": 2.98, "mean_sound_speed_km_per_s": 3.32, "debye_temperature_K": 394, "minimum_lattice_thermal_conductivity_W_per_m_K": 1.0}, "structure": {"cell": {"a": 8.578}, "sites": [["Ba", "8c", 0.25, 0.25, 0.25], ["Bi", "4a", 0, 0, 0], ["Sb", "4b", 0.5, 0.5, 0.5], ["O", "24e", 0.2678, 0, 0]], "relaxed_in": "r²SCAN", "starting_structure": "a calculated one from the Materials Project"}, "ground_state": {"method": "r²SCAN", "program": "dft", "energy_above_hull_meV_per_atom": 7, "magnetic_order": "none"}, "notes_on_the_results": {"notes": ["The remaining notes are on the crystal's structure and ground state.", "The crystal lies 7 meV per atom above another structure of this formula, a measured one (COD 2100574) in space group R-3.", "Without spin–orbit coupling, a wide gap in r²SCAN of an oxide of Bi is typically within about 10% of the measured edge of absorption."]}, "run_times": {"this_property": ["r²SCAN relaxation in a fixed cell for the elastic constants, 2 runs (10 atoms, 5×5×5 k-mesh, 4 steps): 17 s each on 4 vCPUs (AMD EPYC)."]}}